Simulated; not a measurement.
{"formula": "AgCd2AlTe4", "space_group": "I-42m", "property": "point defect", "of": {"defect": "interstitial H"}, "method": {"name": "r²SCAN+rVV10 supercell at one k-point, searched from several starting structures in PBEsol, corrected for its size, and set against HSE06's band edges", "program": "VASP 6.6.1, with our DFT code for the band edges and the permittivity, and pydefect 0.10.1 for the correction", "known_error": "Hydrogen's levels were 0.07 eV from measured ones on average in eight semiconductors; formation energies were 0.5 eV off for Schottky and Frenkel pairs, nearly all in halides, and a like calculation of neutral oxygen vacancies was 0.8 eV off."}, "notes": ["Charges from +1 to −1 were calculated, in a supercell of 48 atoms whose images lie 11.9 Å apart. There, at one mean-value k-point, away from Γ, VASP relaxed ten defect structures with PBEsol, and then, with r²SCAN+rVV10, the best at each charge that the defect held. A relaxation stops, often at its first step in the second functional, once it is predicted to gain under 4 meV more in the first or 8 meV in the second, and that gain is counted. One that runs out of steps may have up to 50 meV left. The size correction (after Kumagai and Oba) uses a static permittivity of 9.9 to 10.2 by axis.", "H₂ is taken as no richer than at 1000 K and 1 bar, and all else is at 0 K.", "Only its likeliest places were calculated, so a lower one may have been missed. Only the nearest neighbours are listed, so longer bonds may be left out.", "The remaining notes are on the crystal's structure and ground state.", "r²SCAN+rVV10 puts Cu's and Ag's filled d levels too high, so such a compound's gap is typically 0.6 to 1.1 eV too narrow, and can close.", "With spin–orbit coupling a gap in r²SCAN+rVV10 is usually too narrow, so it needn't be nearer the real one than the gap without."], "values": {"host_band_gap_eV": 1.82, "stable_charges": [1, -1], "transition_levels": [{"charges": "+1/-1", "above_valence_band_eV": 0.93, "below_conduction_band_eV": 0.9}], "formation_energy_with_fermi_level_at_valence_band_top_eV": {"+1": 0.95, "-1": 2.81}, "formation_energy_with_fermi_level_in_mid_gap_eV": 1.87, "growth_for_these_energies": {"favours_the_defect": "most", "chemical_potentials_from_elements_at_0_K_eV": {"H": -0.71}, "in_equilibrium_with": ["H₂ gas at 1000 K and 1 bar"]}}, "structure": {"cell": {"a": 6.43, "c": 12.526}, "sites": [["Ag", "2a", 0, 0, 0], ["Cd", "4d", 0, 0.5, 0.25], ["Al", "2b", 0, 0, 0.5], ["Te", "8i", 0.2391, 0.2391, 0.3825]], "relaxed_in": "r²SCAN+rVV10", "starting_structure": "a calculated one, made by putting other elements into a structure from the Materials Project or the Crystallography Open Database and relaxing it with the learned potential PET-OMat"}, "ground_state": {"method": "r²SCAN+rVV10", "program": "our DFT code", "energy_above_hull_meV_per_atom": 1, "magnetic_order": "none"}, "notes_on_the_results": {"notes": ["Aligned by the mean electrostatic potential, HSE06's valence-band top lies 0.27 eV below r²SCAN+rVV10's, and its conduction-band bottom 0.15 eV above r²SCAN+rVV10's, whose gap is 1.40 eV with the supercell's settings. These values leave out spin–orbit coupling, which narrows the ground state's gap by 0.20 eV. Unless it is said below, a deep level stays put while those edges move, so its depth changes by that edge's shift.", "The level (+1/−1) takes more than one electron at once (negative U), and there the charge 0 lies 0.87 eV higher by a hydrogen-like estimate.", "At a charge of +1, it has 1 Te at 1.74 Å and 1 Ag at 1.97 Å. At a charge of −1, it has 1 Al at 1.58 Å, and one Al atom has moved 1.0 Å towards it."]}, "run_times": {"this_property": ["Our DFT code, r²SCAN single point, 2 runs (8 atoms): 5 s (32 k-points) and 8 s (147 k-points) on 4 vCPUs.", "Our DFT code, r²SCAN single point with band energies, 3 runs (8 atoms): from 6 s (32 k-points, bands at 3 k-points) to 9 s (75 k-points, bands at 4 k-points) on 4 vCPUs, summing to 24 s.", "Our DFT code, HSE06 single point with band energies (8 atoms, 75 k-points, bands at 1 k-point): 62 s on 16 vCPUs (AMD EPYC).", "Our DFT code, r²SCAN DFPT Γ-point phonons, permittivity and Born charges with their ground state (8 atoms, 5×5×5 k-mesh, further k-points of its own for the field's response): 63 s on 16 vCPUs (AMD EPYC).", "pydefect, finite-size charge corrections, 10 runs: 2 s each on 4 vCPUs, summing to 20 s.", "Its runs, timed or not, include those on the perfect crystal, and any on an element, but not those behind its hull of competing phases."]}}